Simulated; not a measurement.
{"formula": "Hf3Ge", "space_group": "I-4", "property": "relaxed structure and formation energy", "method": {"name": "r²SCAN", "program": "dft", "known_error": "On alloys and other crystals with few anions or none in our tests, it missed measured formation enthalpies by 0.05 eV per atom and volumes by 1.5% on average. Its competing phases and elements may have used any of our builds. Put on one zero, their energies agreed within 0.13 meV per atom in nine of ten, but about one magnetic run in fifty ended in another state."}, "notes": ["A learned potential took the relaxation's first steps, and DFT finished it. No distortion of lower symmetry was looked for, except any that an order of spins or orbitals brings, so the crystal may be unstable against one.", "The values with spin–orbit coupling rest on a further run, with no atom moved. All the others leave it out.", "The hull is built from a list of measured and predicted phases of these elements, in the same method. Most of those were relaxed by a learned potential and then loosely by DFT, which in a few left the potential's cell as it was.", "In our tests the cohesive energies of 22 transition metals missed by 0.4 eV per atom on average, and a compound carries its elements' errors in proportion.", "The states at the Fermi level are averaged over about 0.1 eV.", "A label such as Hf1 counts that element's sites, in the structure's order.", "The formation energy is relative to hcp Hf and diamond Ge."], "values": {"formation_energy_eV_per_atom": -0.515, "energy_above_hull_meV_per_atom": 23, "cohesive_energy_eV_per_atom": 6.26, "band_gap_eV": 0.0, "states_at_fermi_level_per_eV_per_atom": 0.78, "unenhanced_sommerfeld_coefficient_mJ_per_K2_per_mol_of_atoms": 1.85, "density_g_per_cm3": 12.42, "volume_Å3_per_atom": 20.33, "magnetic_order": "none", "formation_energy_with_spin_orbit_eV_per_atom": -0.517, "band_gap_with_spin_orbit_eV": 0.0, "states_at_fermi_level_with_spin_orbit_per_eV_per_atom": 0.79, "dimensions_of_bonding": 3, "is_polar": false, "nearest_neighbours_Å": {"Hf–Ge": 2.73}, "neighbours": {"Hf1": "4 Ge (2 at 2.77, 1 at 2.80 and 1 at 2.85 Å) and 10 Hf at 3.08 to 3.68 Å", "Hf2": "2 Ge at 2.78 and 2.97 Å and 12 Hf at 2.99 to 3.70 Å", "Hf3": "3 Ge (1 at 2.73, 1 at 2.83 and 1 at 2.97 Å) and 10 Hf at 3.02 to 3.47 Å", "Ge": "9 Hf at 2.73 to 2.97 Å"}, "lowest_mixture_of_other_formulas": [{"formula": "Hf2Ge", "space_group": "I4/mcm", "share_of_atoms": 0.75, "formation_energy_eV_per_atom": -0.718, "structure_is_from": "the Materials Project"}, {"formula": "Hf", "share_of_atoms": 0.25}], "energy_above_that_mixture_meV_per_atom": 23}, "measured": ["Measured on Hf3Ge (P42/n): band gap 0 eV (metallic, no gap)."], "structure": {"cell": {"a": 10.942, "c": 5.434}, "sites": [["Hf", "8g", 0.0289, 0.1409, 0.23], ["Hf", "8g", 0.0843, 0.6075, 0.0291], ["Hf", "8g", 0.1816, 0.7148, 0.5028], ["Ge", "8g", 0.0393, 0.2052, 0.7225]], "relaxed_in": "r²SCAN", "before_relaxation": {"source": "a calculated one from the Alexandria database", "space_group": "I-4", "cell": {"a": 10.981, "c": 5.446}, "sites": [["Hf", "8g", 0.0284, 0.1409, 0.2295], ["Hf", "8g", 0.0836, 0.6076, 0.0293], ["Hf", "8g", 0.182, 0.7155, 0.5016], ["Ge", "8g", 0.0388, 0.2059, 0.7228]]}}, "notes_on_the_results": {"notes": ["Another structure of this formula, one from the Materials Project in space group P4_2/n, lies 4 meV per atom below the crystal, which counts as a tie, and has nearly the same volume.", "The relaxed crystal is itself among the listed phases, one built by analogy with a form of Ti₃Ge.", "No lower state came from starting with parallel or opposed spins."]}, "run_times": {"relaxation_and_ground_state": ["The learned potential PET-MAD, first guess at the structure, which DFT may not use (16 atoms): 15 s on 4 vCPUs (Intel Xeon).", "r²SCAN single point, 2 runs (16 atoms): 37 s (160 k-points, light settings) and 52 s (45 k-points, spin-polarised) on 4 vCPUs (AMD EPYC).", "r²SCAN single point, 10 runs (16 atoms): from 25 s to 2.3 min (both of those: 160 k-points, spin-polarised, light settings) on 16 vCPUs, summing to 10 min.", "r²SCAN relaxation (16 atoms, 160 k-points, 5 steps): 50 s on 16 vCPUs (AMD EPYC).", "r²SCAN single point with band energies (16 atoms, 160 k-points, bands at 101 k-points): 38 s on 16 vCPUs (AMD EPYC).", "r²SCAN single point with density of states (16 atoms, 81 k-points, 648-point k-mesh for the density of states): 21 s on 16 vCPUs (AMD EPYC).", "r²SCAN+SOC single point with density of states (16 atoms, 81 k-points, 648-point k-mesh for the density of states): 2.2 min on 16 vCPUs (Intel Xeon).", "Together these used 3.9 vCPU-hours."]}}